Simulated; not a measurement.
{"formula": "La3YCo", "space_group": "C2/m", "property": "magnetic ground state among collinear orders", "method": {"name": "r²SCAN", "program": "dft", "known_error": "On metals of V to Ni other than oxides and halides in our tests, it told rightly whether a magnet has a net moment or is an antiferromagnet in 82 of 96, made strong magnets' net moments 14% too large on average, and gave moments to 13 of 22 that have no magnetic order. Its competing phases and elements may have used any of our builds. Put on one zero, their energies agreed within 0.13 meV per atom in nine of ten, but about one magnetic run in fifty ended in another state."}, "notes": ["The crystal's structure is within 0.1 Å of space group Immm.", "r²SCAN puts the magnetic metals Cr, Fe and Co too low in energy beside many of their compounds, so one that has been made can seem unstable, most of all where that element is among its competing phases."], "caution": "Some of these results are doubtful; see the notes after them.", "values": {"magnetic_order": "none", "kind_of_order_is_decided_in_this_method": true, "net_moment_μB_per_formula_unit": 0.0}, "structure": {"cell": {"a": 11.1, "b": 10.341, "c": 7.642, "beta": 133.42}, "sites": [["La", "4i", 0.2023, 0, 0.2063], ["La", "8j", 0.0012, 0.2612, 0.7288], ["Y", "4i", 0.2812, 0, 0.7811], ["Co", "4i", 0.4982, 0, 0.3004]], "relaxed_in": "r²SCAN", "starting_structure": "a calculated one from the Alexandria database"}, "ground_state": {"method": "r²SCAN", "program": "dft", "energy_above_hull_meV_per_atom": 46}, "notes_on_the_results": {"notes": ["The crystal's relaxation moved far from the starting structure.", "No lower state came from starting with parallel or opposed spins."]}}